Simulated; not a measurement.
{"formula": "YSc2AlO", "space_group": "P4/mmm", "property": "electron–phonon coupling and superconductivity", "method": {"name": "An attempt at harmonic phonons and their coupling to the electrons by linear response in r²SCAN, without spin–orbit coupling", "program": "dft", "known_error": "In our tests, several metals that have been made had an imaginary phonon in PBEsol, and of the 48 that didn't, three had one in r²SCAN."}, "values": {"electron_phonon_coupling_lambda": null, "superconducting_temperature_K": null}, "structure": {"cell": {"a": 4.407, "c": 4.688}, "sites": [["Y", "1a", 0, 0, 0], ["Sc", "2e", 0, 0.5, 0.5], ["Al", "1c", 0.5, 0.5, 0], ["O", "1b", 0, 0, 0.5]], "relaxed_in": "r²SCAN", "starting_structure": "a calculated one from the Alexandria database"}, "ground_state": {"method": "r²SCAN", "program": "dft", "energy_above_hull_meV_per_atom": 27, "magnetic_order": "none"}, "notes_on_the_results": {"notes": ["No value is given. In r²SCAN it has an imaginary harmonic phonon, of 8.3i meV at q = (0.5, 0.5, 0) in the reciprocal axes of the cell that is given. The crystal may distort, or be held by its atoms' own motion, or the functional may be wrong. In that phonon, Sc has 100% of the atoms' mean square displacement. That displacement is 100% in the plane of a and b. Of the mean square motion between Sc and its nearest neighbours (O), nearly all is across the bonds. There were 2 runs, in which the phonons' mesh, the k-points and the Fermi surface's mesh stood for supercells of the following widths. At 13, 40 and 88 Å, some phonons came out imaginary between the calculated wavevectors. At 16, 31 and 94 Å, a calculated phonon was imaginary, at 8.3i meV."]}, "run_times": {"this_property": ["r²SCAN single point, 2 runs (5 atoms): 6 s (5×5×5 k-mesh) and 6 s (896 k-points) on 4 vCPUs.", "r²SCAN relaxation (5 atoms, 392 k-points, 2 steps): 7 s on 4 vCPUs (Intel Xeon).", "r²SCAN DFPT electron–phonon coupling with its ground state, Boltzmann resistivity and Eliashberg equations, completed despite an imaginary phonon (5 atoms, 9×9×9 k-mesh, 3×3×3 q-mesh, 20×20×20 fine k- and q-mesh): 3.7 min on 60 vCPUs (Intel Xeon).", "r²SCAN DFPT electron–phonon coupling with its ground state, Boltzmann resistivity and Eliashberg equations, stopped early after an imaginary phonon (5 atoms, 256 k-points, 32-point q-mesh): 4.4 min on 16 vCPUs (Intel Xeon).", "Together these used 4.9 vCPU-hours."]}}